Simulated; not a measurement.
{"formula": "Y4AuPSe2", "space_group": "P2/m", "property": "orbital make-up of the electronic states", "method": {"name": "r²SCAN, with Löwdin's projections of the states", "program": "our DFT code", "known_error": "In our tests on 61 crystals, our DFT code and VASP agreed within 0.05 eV on a centre and 1 point on a share nine times in ten, but another choice of orbitals often changes a share by 10 to 60% of itself, and typically moves a centre by 0.1 eV, or by 0.3 for an early metal's d and 0.7 for a metal's p."}, "notes": ["Our DFT code projects the states on free atoms' orbitals, made orthogonal by Löwdin's method, and our own script averages over energy, so counts and shares are approximate.", "A shell's centre is the mean energy of the middle 80% of its filled states, over all its element's atoms, and its marks are the means around their 10% and 90% points. Its count includes its share of the bonds, so a formally empty shell has one too.", "Energies are from the Fermi level, and states are counted down to −12 eV, or −17 for Y 4d, P 3p and Se 4p. A shell may have gaps between its marks, so its centre is a mean and needn't be a level. Weight in a distant band can pull a mark far out, and the centre too.", "Densities of states are of both spins, and are converged to about 5%, except beside narrow peaks and in dips. Those at the Fermi level are averaged over about 0.1 eV, so beside a steep edge they take in its tail.", "The rest of the states lies in shells that aren't named, such as most elements' outer s, or in no orbital, as between the atoms. Most metals' empty p shells aren't projected on, so their neighbours' counts and shares take in part of that weight.", "The d shell of Y is wide enough to take in part of the neighbours' states, so its weight in the filled states and at the Fermi level can be too high.", "These states are calculated without spin–orbit coupling, which would split Au 5d and Se 4p."], "values": {"filled_shells": {"Y 4d": {"electrons_per_atom": 2.1, "centre_eV": -3.0, "lower_mark_eV": null, "upper_mark_eV": -0.3}, "Au 5d": {"electrons_per_atom": 9.5, "centre_eV": -5.38, "lower_mark_eV": -5.7, "upper_mark_eV": -4.8}, "P 3p": {"electrons_per_atom": 4.0, "centre_eV": -3.08, "lower_mark_eV": -4.4, "upper_mark_eV": -2.5}, "Se 4p": {"electrons_per_atom": 4.6, "centre_eV": -4.56, "lower_mark_eV": -5.7, "upper_mark_eV": -3.5}}, "states_at_the_fermi_level_per_eV_per_atom": 0.5, "mean_states_per_eV_per_atom_in_ranges_from_the_fermi_level": {"−1.5 to 0 eV": 0.33, "−0.3 to 0 eV": 0.54, "0 to 0.3 eV": 0.55, "0 to 1.5 eV": 0.47}, "shares_at_the_fermi_level_percent": {"Y 4d": 75, "Se 4p": 4, "P 3p": 2, "Au 5d": 1, "the rest": 18}, "states_at_the_fermi_level_per_eV_per_atom_of_its_element": {"Y 4d": 0.74, "Au 5d": 0.048, "P 3p": 0.085, "Se 4p": 0.084}}, "structure": {"cell": {"a": 7.142, "b": 4.025, "c": 7.128, "beta": 108.63}, "sites": [["Y", "2m", 0.2357, 0, 0.7379], ["Y", "2n", 0.2423, 0.5, 0.2536], ["Au", "1a", 0, 0, 0], ["P", "1f", 0, 0.5, 0.5], ["Se", "1e", 0.5, 0.5, 0], ["Se", "1g", 0.5, 0, 0.5]], "relaxed_in": "r²SCAN", "starting_structure": "a calculated one from the Alexandria database"}, "ground_state": {"method": "r²SCAN", "program": "our DFT code", "energy_above_hull_meV_per_atom": 69, "magnetic_order": "none"}, "notes_on_the_results": {"notes": ["Part of Y 4d lies far down, among the s bands, which pull its lower mark down to −8.2 eV, so that isn't given as a value.", "Within 1.5 eV of the Fermi level the density of states, per eV and atom and averaged over about 0.1 eV, is highest (0.75) at −0.50 eV. It stays above half of that from −0.72 to +0.47 eV. Unaveraged, it is under 0.002, as in a gap or a very light band, from about −1.98 to −1.28 eV."]}, "run_times": {"this_property": ["Our DFT code, r²SCAN single point with density of states (8 atoms, 324 k-points, 1,600-point k-mesh for the density of states): 33 s on 16 vCPUs (AMD EPYC)."]}}